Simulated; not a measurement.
{"formula": "PtAg6", "space_group": "R-3m", "property": "relaxed structure and formation energy", "method": {"name": "r²SCAN", "program": "our DFT code", "known_error": "On alloys and other crystals with few anions or none in our tests, it missed measured formation enthalpies by 0.05 eV per atom and volumes by 1.5% on average. Its competing phases and elements may have used any of our builds. Put on one zero, their energies agreed within 0.13 meV per atom in nine of ten, but about one magnetic run in fifty ended in another state."}, "notes": ["A learned potential took the relaxation's first steps, and DFT finished it. No distortion of lower symmetry was looked for, except any that an order of spins or orbitals brings, so the crystal may be unstable against one.", "The values with spin–orbit coupling rest on a further run, with no atom moved. All the others leave it out. In our tests on six compounds, our DFT code and VASP differed by 0.01 eV per atom on average in the coupling's effect on the formation energy.", "The hull is built from a list of measured and predicted phases of these elements, in the same method. Most of those were relaxed by a learned potential and then loosely by DFT, which in a few left the potential's cell as it was.", "In our tests the cohesive energies of 22 transition metals missed by 0.4 eV per atom on average, and a compound carries its elements' errors in proportion.", "The states at the Fermi level are averaged over about 0.1 eV.", "A label such as Ag1 counts that element's sites, in the structure's order.", "The formation energy is relative to fcc Pt and fcc Ag.", "Our list of phases has no other structure of this formula, so none was compared."], "values": {"formation_energy_eV_per_atom": 0.02, "energy_above_hull_meV_per_atom": 49, "cohesive_energy_eV_per_atom": 3.25, "band_gap_eV": 0.0, "states_at_fermi_level_per_eV_per_atom": 0.25, "unenhanced_sommerfeld_coefficient_mJ_per_K2_per_mol_of_atoms": 0.58, "density_g_per_cm3": 11.74, "volume_Å3_per_atom": 17.02, "magnetic_order": "none", "formation_energy_with_spin_orbit_eV_per_atom": 0.031, "band_gap_with_spin_orbit_eV": 0.0, "states_at_fermi_level_with_spin_orbit_per_eV_per_atom": 0.26, "dimensions_of_bonding": 3, "is_polar": false, "nearest_neighbours_Å": {"Pt–Ag": 2.78, "Ag–Ag": 2.79}, "neighbours": {"Pt": "14 Ag (2 at 2.78, 6 at 2.81 and 6 at 3.22 Å)", "Ag1": "1 Pt at 2.78 Å and 13 Ag (7 at 2.81 to 2.83 and 6 at 3.22 to 3.27 Å)", "Ag2": "11 Ag (5 at 2.79 to 2.83 and 6 at 3.22 to 3.25 Å) and 3 Pt at 2.81 Å", "Ag3": "11 Ag (8 at 2.79 to 2.86 and 3 at 3.27 Å) and 3 Pt at 3.22 Å"}, "lowest_mixture_of_other_formulas": [{"formula": "PtAg7", "space_group": "Fm-3m", "share_of_atoms": 0.914, "formation_energy_eV_per_atom": -0.026, "structure_is_from": "Alexandria"}, {"formula": "PtAg2", "space_group": "P-3m1", "share_of_atoms": 0.086, "formation_energy_eV_per_atom": -0.057, "structure_is_from": "Alexandria"}], "energy_above_that_mixture_meV_per_atom": 49}, "structure": {"cell": {"a": 4.581, "c": 19.658}, "sites": [["Pt", "3a", 0, 0, 0], ["Ag", "6c", 0, 0, 0.1415], ["Ag", "6c", 0, 0, 0.2853], ["Ag", "6c", 0, 0, 0.4272]], "relaxed_in": "r²SCAN", "before_relaxation": {"source": "a calculated one from the Alexandria database", "space_group": "R-3m", "cell": {"a": 4.634, "c": 19.848}, "sites": [["Pt", "3a", 0, 0, 0], ["Ag", "6c", 0, 0, 0.1414], ["Ag", "6c", 0, 0, 0.2855], ["Ag", "6c", 0, 0, 0.4273]]}}, "notes_on_the_results": {"notes": ["The relaxed crystal is itself among the listed phases, one from Alexandria.", "No lower state came from starting with parallel or opposed spins."]}, "run_times": {"relaxation_and_ground_state": ["The learned potential PET-MAD, first guess at the structure, which DFT may not use (7 atoms): 16 s on 4 vCPUs (AMD EPYC).", "Our DFT code, r²SCAN single point, 9 runs: from 4 s (7 atoms, 320 k-points, light settings) to 13 s (7 atoms, 320 k-points, spin-polarised, light settings) on 4 vCPUs, summing to 71 s.", "Our DFT code, r²SCAN single point, 2 runs (14 atoms, spin-polarised, light settings): 15 s (160 k-points) and 15 s (196 k-points) on 16 vCPUs (AMD EPYC).", "Our DFT code, r²SCAN relaxation (7 atoms, 320 k-points, 4 steps): 12 s on 4 vCPUs (AMD EPYC).", "Our DFT code, r²SCAN relaxation (7 atoms, 864 k-points, 4 steps): 8 s on 16 vCPUs (AMD EPYC).", "Our DFT code, r²SCAN single point with band energies (7 atoms, 392 k-points, bands at 168 k-points): 10 s on 4 vCPUs (AMD EPYC).", "Our DFT code, r²SCAN single point with density of states (7 atoms, 196 k-points, 1,568-point k-mesh for the density of states): 19 s on 4 vCPUs (Intel Xeon).", "Our DFT code, r²SCAN+SOC single point with density of states (7 atoms, 196 k-points, 1,568-point k-mesh for the density of states): 24 s on 16 vCPUs (AMD EPYC).", "Together these used 25 vCPU-minutes."]}}